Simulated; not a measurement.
{"formula": "Ca3Cu2Zn2As4", "space_group": "P-3m1", "property": "point defect", "of": {"defect": "V on Zn's site"}, "method": {"name": "DD-RSH-CAM supercell at one k-point, with the atoms held where r²SCAN left them after a search in PBEsol, and corrected for its size", "program": "Our DFT code for the hybrid's energies, with VASP 6.6.1 for the search and the defect's orbitals, our DFT code for the band gap and the permittivities, our DFT code for the step to the valence-band top, and pydefect 0.10.1 for the correction", "known_error": "Only four levels of V to Ni in semiconductors were checked, which were 0.5 eV from measured ones on average and up to 1.2. Any check of this hybrid's levels against measurement, here or in the notes, used r²SCAN's step from the supercell's highest filled level to the valence-band top. None was repeated with the hybrid's own step, which is used here. That step is calculated in our DFT code. Those checks against measurement, and any on this hybrid's levels in the notes, took its energies from VASP, and weren't repeated with our DFT code's, which are used here."}, "notes": ["Charges from +3 to −3 were calculated, in a supercell of 77 atoms whose images lie 11.0 Å apart. There, at one mean-value k-point, away from Γ, VASP relaxed 38 defect structures with PBEsol, and then, with r²SCAN, the best at each charge that the defect held. A relaxation stops, often at its first step in the second functional, once it is predicted to gain under 4 meV more in the first or 8 meV in the second, and that gain is counted. One that runs out of steps may have up to 50 meV left. The size correction (after Kumagai and Oba) uses a static permittivity of 17 to 21 by axis, from our DFT code's perturbation theory with r²SCAN. That functional gives this crystal a direct gap of only 0.21 eV, so the permittivity is a rough one, from a coarse k-mesh that avoids the points of high symmetry.", "Where V has a partly filled d or f shell, its levels are less sure, since its structures and spins come from semilocal functionals, and a hybrid too can misplace such a shell.", "Only the nearest neighbours are listed, so longer bonds may be left out."], "caution": "Some of these results are doubtful; see the notes after them.", "values": {"host_band_gap_eV": 0.77, "stable_charges": [0, -1], "transition_levels": [{"charges": "0/-1", "above_valence_band_eV": 0.71, "below_conduction_band_eV": 0.06}]}, "structure": {"cell": {"a": 4.155, "c": 14.911}, "sites": [["Ca", "1a", 0, 0, 0], ["Ca", "2c", 0, 0, 0.2661], ["Cu", "2d", "1/3", "2/3", 0.1347], ["Zn", "2d", "1/3", "2/3", 0.5616], ["As", "2d", "1/3", "2/3", 0.3876], ["As", "2d", "1/3", "2/3", 0.8669]], "relaxed_in": "r²SCAN", "starting_structure": "a calculated one from the Open Quantum Materials Database"}, "ground_state": {"method": "r²SCAN", "program": "our DFT code", "energy_above_hull_meV_per_atom": 0, "magnetic_order": "none"}, "notes_on_the_results": {"notes": ["Those differ slightly, which adds to the error of any difference between the runs, and can by itself fail a check.", "VASP then ran DD-RSH-CAM on six of the defect's structures and on the perfect cell, with the atoms held. Those are the states that were stable in r²SCAN or might become so, with any other spin that lay lowest in PBEsol but that neither of the two could hold, and the hybrid hasn't tested any other charge. The valence-band top is the perfect cell's highest level, moved by DD-RSH-CAM's own step from its k-point to the true top, and the gap of 0.8 eV is DD-RSH-CAM's by our DFT code. The step from the perfect cell's highest filled level to the valence-band top is 0.54 eV, by two DD-RSH-CAM runs in our DFT code on r²SCAN's structures: the perfect supercell at its one k-point, and the crystal's own cell on a k-mesh. Having only one k-point shifts that level, usually downwards through the exact exchange, and counting the step from it cancels that error. DD-RSH-CAM's share of exact exchange falls from 100% at short range to 8% at long range, which is the inverse of the crystal's electronic permittivity, and is half way between at 0.4 Å. In our tests DD-RSH-CAM gives Cu₂O its measured gap, but makes those of CuCl, CuBr and CuI 0.5 to 0.8 eV too wide. Our DFT code then ran each of VASP's DD-RSH-CAM supercells again, with its own PAW files, starting from VASP's spins, and sought no other spin. The hybrid's energies and forces, the potentials for its size corrections and the perfect cell's levels are all our DFT code's. VASP's runs give only the shapes and heights of the defect's orbitals, which decide whether a state counts, and the atoms' shares of the spin.", "As the Fermi level rises through the gap, the defect's charge goes from 0 to −1. (0/−1) lies 0.71 eV above the valence-band top and 0.06 eV below the conduction-band bottom. No positive state was found to be stable in the gap (though the crossing (+1/0) lies only 0.47 eV inside the valence band).", "Counting from the valence-band top, the study from r²SCAN's energies, in HSE06's gap of 0.7 eV, has (0/−1) at 0.47 eV. That puts (0/−1) 0.20 eV below HSE06's conduction-band bottom.", "At a charge of 0, with three unpaired electrons and 95% of the atoms' spin on one V, it has 4 As at 2.51 to 2.56 Å and 3 Zn at 2.96 to 2.99 Å, where Zn had 4 As at 2.52 to 2.59 Å and 3 Zn at 3.02 Å. At a charge of −1, with four unpaired electrons and 91% of the atoms' spin on one V, it has 4 As at 2.59 Å and 3 Zn at 2.90 to 2.93 Å, where Zn had 4 As at 2.52 to 2.59 Å and 3 Zn at 3.02 Å.", "In DD-RSH-CAM some of the charge is in a band at a charge of +3 and −3, so those are left out.", "The level (0/−1) lies so near the conduction-band bottom that the charge −1 may not be stable.", "The remaining notes are on the crystal's structure and ground state.", "In r²SCAN, a gap as narrow as this crystal's is often half the real one, or less."]}, "run_times": {"this_property": ["Our DFT code, r²SCAN DFPT permittivity and Born charges with their ground state (11 atoms, 225 k-points, further k-points of its own for the field's response): 1.8 min on 16 vCPUs (AMD EPYC).", "Our DFT code, RPA@r²SCAN dielectric matrix at one q-point with its ground state (11 atoms, 4 k-points, 930 empty bands, 150 eV screening cutoff): 20 s on 16 vCPUs (AMD EPYC).", "Our DFT code, DD-RSH-CAM single point (11 atoms, 98 k-points): 65 s on 16 vCPUs (AMD EPYC).", "Our DFT code, DD-RSH-CAM's screened stand-in single point with band energies, 3 runs (11 atoms, 98 k-points): from 63 s to 2.1 min (both of those: bands at 1 k-point) on 16 vCPUs, summing to 4.5 min.", "Our DFT code, r²SCAN single point (11 atoms, 72 k-points): 8 s on 4 vCPUs (AMD EPYC).", "Our DFT code, HSE06 single point with band energies, 3 runs (11 atoms, 98 k-points): from 69 s (bands at 1 k-point) to 2.2 min (bands at 4 k-points) on 16 vCPUs (AMD EPYC), summing to 4.7 min.", "Our DFT code, r²SCAN single point with band energies (11 atoms, 98 k-points, bands at 4 k-points): 7 s on 4 vCPUs (AMD EPYC).", "Our DFT code, r²SCAN DFPT permittivity and Born charges with their ground state (11 atoms, 54 k-points): 3.0 min on 16 vCPUs (AMD EPYC).", "Our DFT code, r²SCAN DFPT Γ-point phonons with their ground state (11 atoms, 54 k-points): 8.1 min on 16 vCPUs (AMD EPYC).", "pydefect, finite-size charge corrections, 51 runs: 2 to 5 s each on 4 vCPUs, summing to 2.1 min.", "Our DFT code, DD-RSH-CAM single point of the perfect supercell for the step to the valence-band top (77 atoms, 1 k-point): 65 s on 16 vCPUs (Intel Xeon).", "Our DFT code, DD-RSH-CAM single point with band edges for the step to the valence-band top (11 atoms, 98 k-points): 43 s on 16 vCPUs (Intel Xeon).", "Our DFT code, DD-RSH-CAM single point of a supercell, 7 runs (77 atoms, 1 k-point): from 2.8 min to 75 min (spin-polarised) on 4 vCPUs (Intel Xeon), summing to 3.5 h.", "Its runs, timed or not, include those on the perfect crystal, and the semilocal search for the defect's structures."]}}